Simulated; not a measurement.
{"what": "The passage of one Nb atom through monolayer 1H-WS₂ with a vacancy of one W and three of its S neighbours (cut from the upper face).", "series": ["Metals through monolayer 1H-WS₂ with a vacancy of one W and three of its S neighbours (cut from the upper face) (the metal changes)", "Nb through openings in monolayer 1H-WS₂ (the opening changes)"], "method": "Plane-wave PAW DFT in our DFT code, with a smooth cutoff about 330 eV, Gaussian smearing of 0.01 eV, a dipole correction and a search for lower electronic states at each minimum and top. Structures, and every value that names no other method, are from r²SCAN+rVV10 on Γ alone, at its own lattice constant. The values of HSE06+rVV10, rev-vdW-DF2, RPBE are single points at those structures, and not their own minima or saddles. HSE06's rVV10 has our DFT code's own fitted damping. RPBE has no dispersion. Each value under energies includes the change that r²SCAN+rVV10 gave on a Γ-centred 3×3 k-mesh. The periodic cell is neutral, with one guest, and the sheet free-standing, with no substrate, metal film or field. Energies are static, with no zero-point or thermal terms, and with collinear spin and no spin–orbit coupling.", "search": "The learned potential PET-MAD-S 1.6 proposed the structures: it dropped the atom on up to ten spots of each face (or of one, where they're alike) and put it at 16 random places in the sheet, all within 2.4 Å of the defect's middle. The minima and tops given here were then relaxed in r²SCAN+rVV10, with every atom free and the cell fixed, the tops by a climbing elastic band. The atom was also dropped into the widest channel, and straight over the potential's best landing, in r²SCAN+rVV10 itself. The path is the lowest over all those hops, which may be joined through copies by symmetry. Hops that looked far lower than the highest weren't climbed. No path was tried on which the atom stays behind in place of one of the sheet's, so a lower route may exist. The landings and the path were chosen on the coarser k-mesh. In choosing the deepest minimum, one more within 0.15 eV of the lowest was also compared on the finer one.", "lab_check": "The barriers are unchecked, as we found no measured one for a metal's passage through a known opening. Against related measurements, mostly on supported sheets or bulk crystals, r²SCAN+rVV10 missed two of our marks. Taking a top under the free atom's energy plus 0.3 eV as passable, it gave 4 of 5 reported outcomes (3 of them inferred with DFT's help), but not the only one that was blocked, Au at bilayer silica. For K on graphene it gave a binding 46% (0.46 eV) stronger, and a height just over 7% lower, than those on graphite, against marks of 25% and 7%. It met our marks on 6 bond lengths in graphene's holes (1.2% off on average; 4 are EXAFS fits of N-doped carbon powders) and on adatoms' sites and magnetism (5 of 6 right, but not Co's site).", "known_errors": "The search can miss a lower path or minimum. A second one, with other random starts and twice the effort, moved 5 of 58 random cases' barriers by over 0.1 eV: one down by 0.4 eV (53%), and four up by 8 to 14%. Another learned potential led DFT to a barrier over 0.1 eV lower in 2 of 27 (by 4 to 5%), and to such a deeper minimum in 1 of 28 (by 7% of its binding). Cells about twice as large moved 10 barriers by 0.05 eV on average (1.5% of their mean, but 45% of the smallest), and their binding energies by up to 7%, though the cases that depend most on the k-mesh weren't among them. In 4 cases VASP, on the same structures, differed by up to 0.02 eV in the barrier (at most 8%) and up to 0.13 eV in the binding energy (29% of that one).", "definitions": "A minimum counts if the guest has pulled none of the sheet's atoms from its place and lies within 3.2 Å of the defect's axis, or else only where no other was found. A landing is the lowest such one that an atom dropped from that side relaxed into, which can lie within the sheet, or at which the proposed paths stopped at over 2.1 Å from the middle on that side, if the way from there has the same top. A barrier is the path's top over that landing, so it leaves out the energy to get away again afterwards. The binding energy is the free atom's and the empty sheet's, less that of the deepest minimum that counts, which needn't lie on the path. A height is over the sheet's middle plane, as that lies about the atom. The solid metal is bcc Nb.", "empty_sheet": {"cell": "W26S51", "unstrained_lattice_constant_A": 3.17, "faces_are_alike": false, "widest_straight_channel_radius_to_the_nuclei_A": 1.7, "cell_moment_muB": {"r²SCAN+rVV10": 0.0, "HSE06+rVV10": 0.0, "rev-vdW-DF2": 0.0, "RPBE": 0.0}, "highest_filled_and_lowest_empty_level_from_the_upper_vacuum_eV": {"r²SCAN+rVV10": [-5.67, -4.69], "HSE06+rVV10": [-5.92, -4.55]}, "about": "This is the lowest form that was found from starts near the plain cut. One whose atoms have hopped to other sites could be lower.", "largest_move_as_the_opening_relaxed_A": 2.45, "rebuilt": "Its lowest form that was found, which is used here, has moved one S from a height of -1.6 to 0.8 Å."}, "free_atom_moment_muB": {"r²SCAN+rVV10": 5.0, "HSE06+rVV10": 5.0, "rev-vdW-DF2": 5.0, "RPBE": 5.0}, "outcome": "A negative barrier means that those single points put the top's structure under the landing's, so that they show no barrier at that structure. In r²SCAN+rVV10 the opening holds the atom 6.7 eV more tightly than the perfect sheet does, so getting away costs more than passing.", "energies": {"barrier_from_above_eV": {"r²SCAN+rVV10": 0.05, "HSE06+rVV10": 0.08, "rev-vdW-DF2": 0.02, "RPBE": -0.01}, "barrier_from_below_eV": {"r²SCAN+rVV10": 0.78, "HSE06+rVV10": 0.8, "rev-vdW-DF2": 0.81, "RPBE": 0.85}, "binding_energy_eV": {"r²SCAN+rVV10": 8.79, "HSE06+rVV10": 9.05, "rev-vdW-DF2": 9.28, "RPBE": 8.33}, "top_over_the_free_atom_eV": {"r²SCAN+rVV10": -8.01, "HSE06+rVV10": -8.25, "rev-vdW-DF2": -8.47, "RPBE": -7.48}, "deepest_minimum_over_the_solid_metal_eV": {"r²SCAN+rVV10": -2.03}, "top_over_the_solid_metal_eV": {"r²SCAN+rVV10": -1.25}, "deepest_minimum_over_an_adatom_on_the_perfect_sheet_eV": {"r²SCAN+rVV10": -6.72, "HSE06+rVV10": -6.94, "rev-vdW-DF2": -6.87, "RPBE": -6.73}, "top_over_an_adatom_on_the_perfect_sheet_eV": {"r²SCAN+rVV10": -5.95, "HSE06+rVV10": -6.15, "rev-vdW-DF2": -6.05, "RPBE": -5.88}}, "agreement": {"barrier_from_above": "The 4 functionals span 0.09 eV, and differ in sign.", "binding_energy": "The 4 functionals span 0.95 eV (11% of r²SCAN+rVV10's value), and agree on the sign.", "top_over_the_free_atom": "The 4 functionals span 0.99 eV (12% of r²SCAN+rVV10's value), and agree on the sign."}, "landing_from_above": {"height_A": 0.33, "nearest_neighbours_A": {"S": [2.44, 2.44, 2.45, 2.63], "W": [2.69, 2.69, 3.25, 3.25]}, "guest_hirshfeld_moment_muB": 0.14, "guest_bader_charge_e": 1.27, "largest_move_of_a_sheet_atom_A": 0.42, "cell_moment_muB": {"r²SCAN+rVV10": 1.0, "HSE06+rVV10": 1.0, "rev-vdW-DF2": 1.0, "RPBE": 1.0}, "highest_filled_and_lowest_empty_level_from_the_upper_vacuum_eV": {"r²SCAN+rVV10": [-5.45, -5.12], "HSE06+rVV10": [-5.73, -5.06]}}, "landing_from_below": {"height_A": -0.16, "nearest_neighbours_A": {"S": [2.38, 2.38, 2.41], "W": [3.02, 3.03, 3.12, 3.12, 3.16, 3.16]}, "guest_hirshfeld_moment_muB": 0.03, "guest_bader_charge_e": 1.29, "largest_move_of_a_sheet_atom_A": 0.75, "cell_moment_muB": {"r²SCAN+rVV10": 1.0, "HSE06+rVV10": 1.0, "rev-vdW-DF2": 1.0, "RPBE": 1.0}, "highest_filled_and_lowest_empty_level_from_the_upper_vacuum_eV": {"r²SCAN+rVV10": [-5.84, -5.63], "HSE06+rVV10": [-6.09, -5.63]}}, "top_of_the_path": {"height_A": 0.3, "nearest_neighbours_A": {"S": [2.43, 2.45, 2.45, 2.67], "W": [2.71, 2.74, 3.17, 3.28]}, "guest_hirshfeld_moment_muB": 0.11, "guest_bader_charge_e": 1.3, "largest_move_of_a_sheet_atom_A": 0.54, "cell_moment_muB": {"r²SCAN+rVV10": 1.0, "HSE06+rVV10": 1.0, "rev-vdW-DF2": 1.0, "RPBE": 1.0}, "highest_filled_and_lowest_empty_level_from_the_upper_vacuum_eV": {"r²SCAN+rVV10": [-5.41, -5.18], "HSE06+rVV10": [-5.69, -5.06]}, "energy_of_bending_the_sheet_alone_eV": 1.17}, "path": {"about": "From above to below, in r²SCAN+rVV10, without the finer mesh. Energies count from the landing from above, and the images' include the smearing's entropy.", "steps": [{"minimum_eV": 0.0, "height_A": 0.33, "nearest_neighbours_A": {"S": [2.44, 2.44, 2.45, 2.63], "W": [2.69, 2.69, 3.25, 3.25]}}, {"hop": "climbed", "top_eV": 0.05, "images_height_A": [0.33, 0.3, 0.16, -0.04, -0.16], "images_eV": [0.0, 0.05, -0.18, -0.57, -0.71], "images_cell_moment_muB": [1.0, 1.0, 1.0, 1.0, 1.0]}, {"minimum_eV": -0.71, "height_A": -0.16, "nearest_neighbours_A": {"S": [2.38, 2.38, 2.41], "W": [3.02, 3.03, 3.12, 3.12, 3.16, 3.16]}}], "crosses_this_far_from_the_axis_A": 0.2}, "structures": {"about": "Cartesian positions in Å, from r²SCAN+rVV10, of the guest and of 24 of the sheet's atoms about its way.", "cell": [[14.265, 8.236, 0.0], [-14.265, 8.236, 0.0], [0.0, 0.0, 17.0]], "empty": ["W 3.17 0.02 -0.01", "S 4.71 -0.87 1.56", "S -2.96 1.71 1.44", "S -3.17 1.83 -1.69", "S 1.16 -0.67 0.84", "W -1.57 2.78 -0.19", "S 0.06 1.61 -1.25", "S -1.55 4.51 1.47", "S -1.60 4.61 -1.67", "W 1.62 2.80 -0.10", "S 3.09 1.85 1.53", "S 3.17 1.78 -1.62", "S 1.56 4.56 1.51", "S 1.63 4.58 -1.64", "W -1.62 -2.80 -0.10", "S -0.05 -3.60 1.53", "S 0.05 -3.64 -1.62", "W 1.57 -2.75 -0.01", "S -3.17 -3.63 1.51", "S -3.15 -3.70 -1.64", "S -4.68 -0.91 1.47", "S -4.79 -0.91 -1.67", "W -3.19 -0.04 -0.19", "S -1.36 -0.86 -1.25"], "landing_from_above": ["Nb -0.63 0.36 0.28", "W 3.18 0.00 0.07", "S 4.74 -0.87 1.62", "S -2.67 1.54 1.44", "S -3.17 1.83 -1.71", "S 1.33 -0.77 1.22", "W -1.52 2.85 -0.23", "S 0.04 1.74 -1.61", "S -1.55 4.54 1.45", "S -1.59 4.68 -1.75", "W 1.55 2.75 -0.09", "S 3.07 1.87 1.55", "S 3.13 1.74 -1.58", "S 1.52 4.55 1.49", "S 1.61 4.56 -1.64", "W -1.61 -2.71 -0.09", "S -0.08 -3.59 1.55", "S 0.05 -3.58 -1.58", "W 1.58 -2.76 0.07", "S -3.18 -3.59 1.49", "S -3.15 -3.68 -1.64", "S -4.70 -0.93 1.45", "S -4.85 -0.96 -1.75", "W -3.23 -0.10 -0.23", "S -1.49 -0.91 -1.61"], "landing_from_below": ["Nb -0.06 0.04 -0.17", "W 3.09 0.00 0.04", "S 4.70 -0.86 1.59", "S -2.93 1.69 1.43", "S -3.17 1.83 -1.69", "S 1.41 -0.81 1.53", "W -1.50 2.70 -0.19", "S 0.06 1.80 -1.77", "S -1.53 4.46 1.45", "S -1.60 4.58 -1.67", "W 1.53 2.72 -0.12", "S 3.07 1.85 1.52", "S 3.14 1.77 -1.59", "S 1.54 4.51 1.48", "S 1.62 4.56 -1.65", "W -1.59 -2.68 -0.12", "S -0.07 -3.59 1.52", "S 0.04 -3.61 -1.59", "W 1.54 -2.67 0.04", "S -3.14 -3.59 1.48", "S -3.14 -3.68 -1.65", "S -4.63 -0.90 1.45", "S -4.76 -0.91 -1.67", "W -3.09 -0.05 -0.19", "S -1.53 -0.95 -1.77"], "top_of_the_path": ["Nb -0.53 0.38 0.27", "W 3.14 -0.02 0.08", "S 4.73 -0.88 1.63", "S -2.63 1.54 1.44", "S -3.17 1.82 -1.71", "S 1.34 -0.79 1.34", "W -1.53 2.85 -0.26", "S 0.03 1.79 -1.66", "S -1.55 4.53 1.42", "S -1.60 4.69 -1.76", "W 1.53 2.76 -0.10", "S 3.04 1.86 1.54", "S 3.11 1.73 -1.57", "S 1.51 4.55 1.47", "S 1.62 4.57 -1.66", "W -1.60 -2.70 -0.08", "S -0.08 -3.61 1.55", "S 0.05 -3.59 -1.57", "W 1.57 -2.75 0.07", "S -3.17 -3.59 1.49", "S -3.14 -3.66 -1.63", "S -4.68 -0.93 1.46", "S -4.82 -0.96 -1.73", "W -3.19 -0.11 -0.21", "S -1.44 -0.88 -1.60"]}, "run_times": ["relaxation with r²SCAN+rVV10 in our DFT code (3 atoms): 5 s on 8 vCPUs (AMD EPYC).", "starting structures, relaxed by the learned potential PET-MAD-S 1.6 (77 atoms): 60 s on 4 vCPUs (AMD EPYC).", "r²SCAN+rVV10 relaxations in our DFT code, with searches for lower electronic states, 31 runs (77 to 78 atoms): 67 to 1,038 s each on 16 vCPUs (AMD EPYC, Intel Xeon).", "a search for resting places and paths, by the learned potential PET-MAD-S 1.6 (78 atoms): 410 s on 8 vCPUs (AMD EPYC).", "r²SCAN+rVV10 climbing elastic band in our DFT code, with a search for lower electronic states at its top (78 atoms): 975 s on 16 vCPUs (AMD EPYC).", "single points in our DFT code, with searches for lower electronic states, by r²SCAN+rVV10, rev-vdW-DF2, RPBE, 6 runs (1 to 78 atoms): 87 to 1,086 s each on 16 vCPUs (AMD EPYC, Intel Xeon, Intel Xeon Platinum 8259CL).", "HSE06+rVV10 single point in our DFT code, started from r²SCAN+rVV10's, with searches for lower electronic states, 3 runs (78 atoms): 30 to 53 s each on one H100.", "single points in our DFT code, with searches for lower electronic states, by r²SCAN+rVV10 (77 atoms): 155 s on 16 vCPUs (Intel Xeon).", "HSE06+rVV10 single point in our DFT code, started from r²SCAN+rVV10's, with searches for lower electronic states, 2 runs (1 to 77 atoms): 16 to 36 s each on one H200.", "r²SCAN+rVV10 relaxation of the solid metal in our DFT code (1 atoms): 13 s on 8 vCPUs (AMD EPYC)."]}